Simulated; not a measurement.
{"formula": "La4Cu2Au5", "space_group": "P2/m", "property": "Bader charges", "method": {"name": "r²SCAN, with Bader's analysis of the density", "program": "our DFT code", "known_error": "In our tests on over 100 crystals, our DFT code's and VASP's mean charges of an element differed by 0.01 e in the median, and by about 0.3 e at most, in perchlorates, where our DFT code's match a calculation with all the electrons."}, "notes": ["Sites are numbered by element in the order of the structure's list, and are given only where an element's atoms differ by 0.05 e or more.", "A Bader charge is not an oxidation state: in a salt it's usually smaller, and in an alloy it also counts how the atoms share the space.", "Our own script averages the atoms' charges, and gives any maximum of the density on a bond between two like atoms of a non-metal or metalloid to those atoms.", "Electrons between the atoms, as in an electride, count as an atom's unless the density has a maximum there.", "The values leave out spin–orbit coupling."], "values": {"mean_charges_e": {"La": 1.59, "Cu": -0.49, "Au": -1.07}, "charges_of_unlike_sites_e": {"Au1": -0.88, "Au2": -1.14, "Au3": -1.11}, "mean_basin_volumes_Å3": {"La": 22.2, "Cu": 18.9, "Au": 28.0}}, "structure": {"cell": {"a": 7.633, "b": 3.987, "c": 8.757, "beta": 91.06}, "sites": [["La", "2m", 0.2332, 0, 0.3746], ["La", "2m", 0.2779, 0, 0.8641], ["Cu", "2n", 0.4375, 0.5, 0.622], ["Au", "1b", 0, 0.5, 0], ["Au", "2n", 0.0977, 0.5, 0.6398], ["Au", "2n", 0.3747, 0.5, 0.1281]], "relaxed_in": "r²SCAN", "starting_structure": "a calculated one from the Alexandria database"}, "ground_state": {"method": "r²SCAN", "program": "our DFT code", "energy_above_hull_meV_per_atom": 49, "magnetic_order": "none"}, "run_times": {"this_property": ["Our DFT code, r²SCAN single point with Bader charges (11 atoms, 336 k-points): 26 s on 16 vCPUs (Intel Xeon)."]}}